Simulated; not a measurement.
{"formula": "BaPtIn2", "space_group": "Cmcm", "property": "phonon-limited electrical resistivity", "method": {"name": "Harmonic phonons and their coupling to the electrons by linear response in PBEsol, with spin–orbit coupling, and then the Boltzmann equation, whose result our own script scales to the converged plasma energy", "program": "dft", "known_error": "In our tests on 16 heavy metals it gave 0.6 to 1.3 times the measured resistivities, and typically 0.85 times."}, "notes": ["The mesh of phonons stands for a supercell 11 Å wide. The electrons' smearing of 0.4 eV, with which the phonons were calculated, can hide a weak charge-density wave. For the sums over the Fermi surface, the phonons and their coupling were interpolated onto a much denser mesh.", "The resistivity that is given without an axis is the inverse of the conductivity's mean over directions, the mean free path is a mean too, and the plasma energy a root mean square.", "The mean free path isn't scaled to the converged plasma energy, and its convergence with the mesh for the Fermi surface wasn't checked. With an eighth of the points on the mesh for the Fermi surface, the resistivity comes out within 1%, and the wire's differs by under 1%. The full mesh's density of states is within 3% of the converged one. The phonons' own mesh wasn't refined. At q = (0, 0, 0.5), q = (0, 1, 0), q = (0.5, 0.5, 0) and q = (0.5, 0.5, 0.5) in the reciprocal axes of the cell that is given, where a distortion would double the primitive cell, the phonons are merely interpolated, so an instability there could be missed.", "In our tests on 19 superconductors, which were without spin–orbit coupling, λ in PBEsol missed the value inferred from experiment by a factor of 1.4 on average.", "It's in PBEsol since we don't run r²SCAN's linear response with spin–orbit coupling."], "caution": "Some of these results are doubtful; see the notes after them.", "structure": {"cell": {"a": 4.531, "b": 11.843, "c": 8.076}, "sites": [["Ba", "4c", 0, 0.0498, 0.25], ["Pt", "4c", 0, 0.7751, 0.25], ["In", "8f", 0, 0.3335, 0.057]], "relaxed_in": "r²SCAN", "starting_structure": "a calculated one from the Materials Project"}, "values": {"resistivity_300K_microohm_cm": 30, "resistivity_by_axis_300K_microohm_cm": {"a": 30, "b": 32, "c": 28}, "resistivity_rise_300K_percent_per_K": 0.34, "resistivity_77K_microohm_cm": 6.4, "resistivity_of_8nm_wire_along_best_of_three_axes_300K_microohm_cm": 53, "current_weighted_mean_free_path_300K_nm": 7.8, "drude_lifetime_300K_fs": 12, "electronic_thermal_conductivity_by_wiedemann_franz_300K_W_per_m_K": 25, "plasma_energy_eV": 3.6, "plasma_energy_by_axis_eV": {"a": 3.6, "b": 3.6, "c": 3.7}, "root_mean_square_fermi_speed_1e6_m_per_s": 0.57, "states_of_both_spins_at_fermi_level_per_eV_per_atom": 0.41, "electron_phonon_coupling_lambda": 0.33, "transport_electron_phonon_coupling": 0.33, "phonon_energy_below_which_half_of_the_transport_coupling_lies_meV": 8.9, "phonon_energy_below_which_half_of_the_resistivity_at_77K_lies_meV": 8.5}, "ground_state": {"method": "r²SCAN", "program": "dft", "energy_above_hull_meV_per_atom": 0, "magnetic_order": "none"}, "notes_on_the_results": {"notes": ["The values aren't for the structure given, but for the one to which it relaxes again in PBEsol without spin–orbit coupling, where its volume is 4.8% smaller and its cell's proportions change by 4%.", "In μΩ cm, the resistivity is 1207 times the transport coupling, λ_tr, over the square of the plasma energy in eV, times 0.99 for how fully 300 K excites the phonons, and times 1.00 for the rest: the current favours the states that scatter least, and the bands change within kT of the Fermi level. The rise with temperature and the value at 77 K are by Ziman's formula, which at 77 K lay 10 to 80% above the full Boltzmann equation in our tests.", "The wire is a square one along c, the best of three directions at right angles, whose walls scatter every electron diffusely. Wires in other directions may differ: in our two tests on cubic metals, they gave up to 7% more in NiAl, and about twice as much in ReO₃."]}, "run_times": {"this_property": ["PBEsol single point, 2 runs (8 atoms): 7 s (48 k-points) and 10 s (480 k-points) on 4 vCPUs.", "PBEsol relaxation (8 atoms, 192 k-points, 6 steps): 5 s on 16 vCPUs (AMD EPYC).", "PBEsol relaxation (8 atoms, 480 k-points, 5 steps): 47 s on 4 vCPUs (Intel Xeon Platinum 8175M).", "PBEsol+SOC DFPT electron–phonon coupling with its ground state, Boltzmann resistivity and Eliashberg equations (8 atoms, 162 k-points, 6-point q-mesh, 3,072-point fine k- and q-mesh): 5.2 h on 60 vCPUs (Intel Xeon).", "Together these used 312 vCPU-hours."]}}